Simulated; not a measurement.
{"formula": "AcCrTeO6", "space_group": "P312", "property": "effective masses", "method": {"name": "r²SCAN+U without spin–orbit coupling or phonons, as the bare bands' conductivity masses, averaged over each edge's carriers at 300 K", "program": "The DFT code and BoltzTraP2 26.3.1"}, "notes": ["A carrier's mass is the harmonic mean over directions.", "The distance to the next band is the least at one k-point, among the states within 0.1 eV of the edge.", "The masses are averaged over magnetic domains.", "The moments are held in their order, which a real crystal may have lost at 300 K. Another order, even of nearly the same energy, can halve or double a heavy mass.", "These masses can depend strongly on the U, and with the same U two codes differed by a quarter in one of our tests. Real carriers in such a crystal may hop as small polarons, which are left out.", "The remaining notes are on the crystal's structure and ground state.", "In our tests on oxides, the gap in r²SCAN with a U missed measured ones by 0.5 eV on average, and was about as often too wide as too narrow.", "r²SCAN+U can choose the wrong magnetic order, or give one to a crystal that really has none."], "caution": "Some of these results are doubtful; see the notes after them.", "structure": {"cell": {"a": 5.202, "c": 5.389}, "sites": [["Cr", "1a", 0, 0, 0], ["Ac", "1d", "1/3", "2/3", 0.5], ["Te", "1e", "2/3", "1/3", 0], ["O", "6l", 0.3423, 0.0478, 0.798]], "relaxed_in": "r²SCAN+U (U = 1 eV on Cr)", "starting_structure": "a calculated one from the Alexandria database"}, "values": {"electron_mass_mₑ": 0.66, "electron_masses_by_direction_mₑ": {"in the ab plane": 0.66, "along c": 0.65}, "electron_density_of_states_mass_mₑ": 0.63, "effective_density_of_conduction_states_at_300_K_per_cm3": 1.3e+19, "distance_to_the_next_conduction_band_of_its_spin_eV": 0.7, "hole_mass_mₑ": 16, "hole_masses_by_direction_mₑ": {"in the ab plane": 13, "along c": 30}, "hole_density_of_states_mass_mₑ": 11, "effective_density_of_valence_states_at_300_K_per_cm3": 9.3e+20, "distance_to_the_next_valence_band_of_its_spin_eV": 0.01}, "ground_state": {"method": "r²SCAN+U", "program": "dft", "energy_above_hull_meV_per_atom": 0, "magnetic_order": "antiferromagnetic"}, "notes_on_the_results": {"notes": ["The magnetic cell is twice as large as the crystal's primitive cell. That folds the bands, so the next band can be the same one, brought from another wavevector."], "on_the_method": {"known_error": "We have no test on magnets or on bands as narrow as its holes', whose masses depend strongly on the functional and the U, and whose real carriers often hop as small polarons."}}, "run_times": {"this_property": ["r²SCAN+U single point with band energies, 5 runs (18 atoms, 168 k-points, spin-polarised): from 2.0 min (bands at 68 k-points) to 5.8 min (bands at 320 k-points) on 16 vCPUs (Intel Xeon), summing to 20 min.", "BoltzTraP2, band interpolation and Boltzmann transport (18 atoms, 8 bands, 375 irreducible k-points): 7 s on 4 vCPUs (AMD EPYC).", "Together these used 5.4 vCPU-hours."]}}